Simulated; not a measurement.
{"formula": "YP", "space_group": "Fm-3m", "property": "electron–phonon coupling and superconductivity", "method": {"name": "Harmonic phonons and their coupling to the electrons by linear response in r²SCAN, without spin–orbit coupling, and then the isotropic Eliashberg equations, with an assumed μ* of 0.13, the conventional value (arXiv:cond-mat/9604124), which we take at the phonons' root mean square energy", "program": "dft", "known_error": "In our tests on 39 superconductors it gave 0.3 to 5.5 times the measured transition temperature, and typically 1.3 times, on 20 its λ was typically 1.5 times the value inferred from experiment, and a few metals that hardly superconduct, or don't, got transitions of up to 12 K."}, "notes": ["The mesh of phonons stands for a supercell 16 Å wide. The electrons' smearing of 0.4 eV, with which the phonons were calculated, can hide a weak charge-density wave. For the sums over the Fermi surface, the phonons and their coupling were interpolated onto a much denser mesh.", "A transition temperature of zero means that none was found down to 0.1 K."], "structure": {"cell": {"a": 5.683}, "sites": [["Y", "4a", 0, 0, 0], ["P", "4b", 0.5, 0.5, 0.5]], "relaxed_in": "r²SCAN", "starting_structure": "a measured one from the Crystallography Open Database"}, "values": {"electron_phonon_coupling_lambda": 0.1, "lambda_by_the_element_that_moves": {"Y": 0.02, "P": 0.08}, "three_lowest_branches_share_of_lambda_percent": 9, "most_strongly_coupled_share_of_the_zone_that_gives_half_of_lambda_percent": 3, "superconducting_temperature_K": 0.0, "superconducting_temperature_at_other_mu_star_K": {"0.10": 0, "0.16": 0}, "superconducting_temperature_anisotropic_K": 0.0, "sommerfeld_coefficient_with_phonon_enhancement_mJ_per_K2_per_mol_of_formula_units": 0.37, "states_of_both_spins_at_fermi_level_per_eV_per_atom": 0.07, "plasma_energy_eV": 1.7, "root_mean_square_fermi_speed_1e6_m_per_s": 0.59, "coupling_weighted_logarithmic_mean_phonon_energy_meV": 28, "coupling_weighted_root_mean_square_phonon_energy_meV": 31, "lambda_times_mean_square_phonon_energy_meV2": 91, "phonon_energy_below_which_half_of_lambda_lies_meV": 31, "highest_phonon_energy_meV": 41}, "ground_state": {"method": "r²SCAN", "program": "dft", "energy_above_hull_meV_per_atom": 0, "magnetic_order": "none"}, "notes_on_the_results": {"notes": ["With an eighth of the points on the mesh for the Fermi surface, λ comes out within 1%. The full mesh's density of states is within 3% of the converged one. The phonons' own mesh wasn't refined."]}, "run_times": {"this_property": ["r²SCAN single point (2 atoms, 6×6×6 k-mesh): 4 s on 4 vCPUs (AMD EPYC).", "r²SCAN relaxation, 2 runs (2 atoms, 2 steps): 6 s (2,000 k-points) and 7 s (17×17×17 k-mesh) on 4 vCPUs (AMD EPYC).", "r²SCAN DFPT electron–phonon coupling with its ground state, Boltzmann resistivity and Eliashberg equations (2 atoms, 12×12×12 k-mesh, 4×4×4 q-mesh, 30×30×30 fine k- and q-mesh): 2.2 min on 16 vCPUs (AMD EPYC).", "Together these used 36 vCPU-minutes."]}}